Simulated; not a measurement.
{"formula": "TiCu6Zn", "space_group": "C2/m", "property": "orbital make-up of the electronic states", "method": {"name": "r²SCAN, with Löwdin's projections of the states", "program": "our DFT code", "known_error": "In our tests on 61 crystals, our DFT code and VASP agreed within 0.05 eV on a centre and 1 point on a share nine times in ten, but another choice of orbitals often changes a share by 10 to 60% of itself, and typically moves a centre by 0.1 eV, or by 0.3 for an early metal's d and 0.7 for a metal's p."}, "notes": ["Our DFT code projects the states on free atoms' orbitals, made orthogonal by Löwdin's method, and our own script averages over energy, so counts and shares are approximate.", "A shell's centre is the mean energy of the middle 80% of its filled states, over all its element's atoms, and its marks are the means around their 10% and 90% points. Its count includes its share of the bonds, so a formally empty shell has one too.", "In our tests against measurement (in arXiv:1505.05245 and arXiv:2007.11150), r²SCAN put the d states of Zn and Cd 1.6 to 3.2 eV too high.", "Energies are from the Fermi level, and states are counted down to −12 eV, or −17 for Ti 3d and Zn 3d. A shell may have gaps between its marks, so its centre is a mean and needn't be a level. Weight in a distant band can pull a mark far out, and the centre too.", "Densities of states are of both spins, and are converged to about 5%, except beside narrow peaks and in dips. Those at the Fermi level are averaged over about 0.1 eV, so beside a steep edge they take in its tail."], "caution": "Some of these results are doubtful; see the notes after them.", "values": {"filled_shells": {"Ti 3d": {"electrons_per_atom": 3.1, "centre_eV": -2.25, "lower_mark_eV": -5.0, "upper_mark_eV": -0.3}, "Cu 3d": {"electrons_per_atom": 9.7, "centre_eV": -3.36, "lower_mark_eV": -4.6, "upper_mark_eV": -2.2}, "Zn 3d": {"electrons_per_atom": 10.0, "centre_eV": -7.62, "lower_mark_eV": -7.8, "upper_mark_eV": -6.9}}, "states_at_the_fermi_level_per_eV_per_atom": 0.34, "mean_states_per_eV_per_atom_in_ranges_from_the_fermi_level": {"−1.5 to 0 eV": 0.41, "−0.3 to 0 eV": 0.41, "0 to 0.3 eV": 0.29, "0 to 1.5 eV": 0.55}, "shares_at_the_fermi_level_percent": {"Ti 3d": 40, "Cu 3d": 19, "the rest": 41}, "states_at_the_fermi_level_per_eV_per_atom_of_its_element": {"Ti 3d": 1.1, "Cu 3d": 0.087, "Zn 3d": 0.007}}, "structure": {"cell": {"a": 8.198, "b": 3.677, "c": 7.246, "beta": 116.11}, "sites": [["Ti", "2a", 0, 0, 0], ["Cu", "4i", 0.2492, 0, 0.3793], ["Cu", "4i", 0.2518, 0, 0.8724], ["Cu", "4i", 0.4957, 0, 0.2522], ["Zn", "2c", 0, 0, 0.5]], "relaxed_in": "r²SCAN", "starting_structure": "a calculated one from the Alexandria database"}, "ground_state": {"method": "r²SCAN", "program": "our DFT code", "energy_above_hull_meV_per_atom": 18, "magnetic_order": "none"}, "notes_on_the_results": {"notes": ["Within 1.5 eV of the Fermi level the density of states, per eV and atom and averaged over about 0.1 eV, is highest (0.81) at +1.35 eV. Within 1.5 eV of the Fermi level it is lowest (0.27) at +0.25 eV.", "The rest of the states lies in shells that aren't named, such as most elements' outer s, or in no orbital, as between the atoms. At the Fermi level it is so large that the named shells are a poor description. Most metals' empty p shells aren't projected on, so their neighbours' counts and shares take in part of that weight."]}, "run_times": {"this_property": ["Our DFT code, r²SCAN single point with density of states (8 atoms, 11×11×11 k-mesh, 20×20×20 k-mesh for the density of states): 3.1 min on 16 vCPUs (Intel Xeon)."]}}